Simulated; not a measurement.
{"formula": "BaSr2Y6O12", "space_group": "P-6", "property": "surface energy and band edges", "of": {"face": "(1 2 -3 0)", "terminations": ["Ba, with O at 0.46 Å, O at 0.92 Å, Y (out of SrY2O) at 1.18 Å, 2 O at 1.78 Å, SrY2O at 2.27 Å, half a plane of O at 2.49 Å and 2 O at 2.84 Å beneath it as cut", "half a plane of O, with SrYO (out of SrY2O) at 1.43 Å, 2 O at 1.90 Å, Y at 2.36 Å and Y at 2.64 Å beneath it as cut"]}, "method": {"name": "r²SCAN on a slab", "program": "dft"}, "notes": ["The cut isn't flat, but goes round some atoms.", "The cut breaks 8.5 Ba–O (2.79 to 3.05 Å), 6.4 Sr–O (2.54 to 2.58 Å) and 6.4 Y–O (2.23 to 2.31 Å) bonds per nm², besides 2.1 Sr–O (3.21 Å) contacts, for the two new faces together.", "The slab's two sides differ, so its energy and stress are their means, and any pair of numbers is in the order of the terminations.", "The slab is bare and stoichiometric. A learned potential (PET-OMat) chose its cut.", "The remaining notes are on the crystal's structure and ground state.", "The gap in r²SCAN is typically 20 to 30% too narrow, by our tests."], "caution": "Some of these results are doubtful; see the notes after them.", "values": {"mean_surface_energy_J_per_m2": null, "ionisation_energy_eV": null, "electron_affinity_eV": null}, "structure": {"cell": {"a": 10.29, "c": 3.437}, "sites": [["Ba", "1a", 0, 0, 0], ["Sr", "1c", "1/3", "2/3", 0], ["Sr", "1f", "2/3", "1/3", 0.5], ["Y", "3j", 0.3481, 0.0016, 0], ["Y", "3k", 0.0022, 0.6552, 0.5], ["O", "3j", 0.1153, 0.806, 0], ["O", "3j", 0.5219, 0.3932, 0], ["O", "3k", 0.1232, 0.5197, 0.5], ["O", "3k", 0.2798, 0.1011, 0.5]], "relaxed_in": "r²SCAN", "starting_structure": "a calculated one from the Materials Project", "slab": {"atoms": 126, "thickness_A": 20.2, "surface_cell": {"a": 3.44, "b": 27.22, "gamma": 90.0}}}, "ground_state": {"method": "r²SCAN", "program": "dft", "energy_above_hull_meV_per_atom": 16, "magnetic_order": "none"}, "notes_on_the_results": {"notes": ["As cut, the slab has an electric field inside, from a polar cut or from charge that passes between its sides, and it wasn't relaxed. Another termination of this face needn't have one. Such a field tilts a slab's levels, and makes its energy depend on its thickness. So its figures are unreliable, and none is given as a value."], "on_the_method": {"known_error": "None applies, since it gives no value."}}, "run_times": {"this_property": ["The learned potential PET-OMat, first guess at the structure, which DFT may not use (21 atoms): 13 s on 4 vCPUs (AMD EPYC).", "The learned potential PET-OMat, screening and relaxations of candidate slabs, 4 runs (at most 128 atoms): from 86 s (1 face) to 4.2 min (10 faces) on 16 vCPUs, summing to 11 min.", "r²SCAN single point, 19 runs: from 16 s (42 atoms, 30 k-points) to 20 min (126 atoms, 32 k-points, cell with vacuum) on 16 vCPUs, summing to 89 min.", "r²SCAN single point, 4 runs: from 18 s (21 atoms, 36 k-points) to 86 s (42 atoms, 8 k-points, cell with vacuum) on 4 vCPUs (Intel Xeon), summing to 3.0 min.", "r²SCAN relaxation in a fixed cell, 4 runs (cell with vacuum): from 22 s (42 atoms, 10 k-points, 6 steps) to 2.5 min (126 atoms, 3 k-points, 7 steps) on 16 vCPUs, summing to 7.2 min.", "r²SCAN single point with band energies, 2 runs (cell with vacuum): 1.8 min (63 atoms, 12 k-points, bands at 23 k-points) and 3.7 min (126 atoms, 6 k-points, bands at 17 k-points) on 16 vCPUs.", "r²SCAN single point with band energies (21 atoms, 24 k-points, bands at 1 k-point): 15 s on 4 vCPUs (Intel Xeon).", "HSE06 single point, 3 runs: from 69 s (21 atoms, 24 k-points) to 2.1 min (42 atoms, 8 k-points, cell with vacuum) on 16 vCPUs, summing to 4.8 min.", "Together these used 31 vCPU-hours.", "These runs were for 7 cuts of its faces together."]}}